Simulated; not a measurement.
{"formula": "WPt6In", "space_group": "P4/mmm", "property": "magnetic moments under pressure", "method": {"name": "r²SCAN, from cells of slightly less and more volume with the shape and atoms relaxed, at 0 K", "program": "dft", "known_error": "In our tests of r²SCAN on three strongly magnetic metals, the net moment's fall with pressure was within 12% of the measured one in two of them, but three times too small in YFe₂, and in 29 crystals whose d ln m/d ln V was 1 or more, another meta-GGA found no magnetic order in half, and typically differed by a factor of two in the rest."}, "notes": ["The values leave out spin–orbit coupling.", "The remaining notes are on the crystal's structure and ground state.", "The magnetic orders were compared without spin–orbit coupling, which is strong on W, and can change which is lowest."], "caution": "The crystal's structure or ground state is in some doubt; see the notes after the results.", "structure": {"cell": {"a": 3.969, "c": 8.008}, "sites": [["W", "1a", 0, 0, 0], ["Pt", "1c", 0.5, 0.5, 0], ["Pt", "1d", 0.5, 0.5, 0.5], ["Pt", "4i", 0, 0.5, 0.2365], ["In", "1b", 0, 0, 0.5]], "relaxed_in": "r²SCAN", "starting_structure": "a calculated one from the Alexandria database"}, "values": {"log_moment_slope_with_log_volume": 2.95, "hydrostatic_bulk_modulus_GPa": 245}, "ground_state": {"method": "r²SCAN", "program": "dft", "energy_above_hull_meV_per_atom": 31, "magnetic_order": "ferromagnetic", "kind_of_order_is_decided_in_this_method": false}, "notes_on_the_results": {"notes": ["With 2% less and more volume (steps of 0.02 in ln V), and the shape and atoms relaxed, in the same magnetic order, the pressure changes by +5.17 and −4.62 GPa, which is a bulk modulus of 245 GPa. Each 1% of volume changes a by 0.32% and c by 0.36%.", "The integral of the spin density's size, which is 0.09 μB per atom, changes by −6.02% when squeezed and by +5.76% when stretched, so d ln m/d ln V is 2.95. The net moment changes by −0.036 and +0.033 μB per formula unit.", "The remaining notes are on the crystal's structure and ground state.", "The magnetic order is undecided, since the lowest states are too close to rank with confidence. DFT often gives a metal weak moments that the real one lacks, so this one's may not be real.", "Spin–orbit coupling takes the ground state's largest spin moment from 0.54 to 0.32 μB."]}, "run_times": {"this_property": ["r²SCAN relaxation in a fixed cell, 5 runs (8 atoms, 726 k-points, spin-polarised): from 9 s (1 step) to 57 s (3 steps) on 16 vCPUs, summing to 2.0 min."]}}